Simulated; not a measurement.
{"formula": "Ba2SrBi2", "space_group": "Cmc2_1", "property": "second-order optical susceptibility", "method": {"name": "r²SCAN perturbation theory to third order, for the electrons at low frequency with the ions held, on the structure from r²SCAN+rVV10", "program": "The DFT code, with our own scripts for the figures over directions", "known_error": "In our tests on CdTe, ZnGeP₂, GaAs and ZnO, whose gaps in r²SCAN are under 1.5 eV, the largest entries were 1.2, 1.2, 1.35 and 3.2 times those measured with infrared light (ZnO's by Zu et al., arXiv:2304.14532), and a smaller entry was far rougher."}, "notes": ["The response has local fields but no excitons, and keeps r²SCAN's own gap, which is about 1.1 eV on its k-mesh, though a mesh can miss the band edges.", "d is half of χ⁽²⁾, in Voigt's notation with x, y and z along a, b and c. Symmetry, and Kleinman's at low frequency, gives the entries that aren't listed, and all change sign in the inverted crystal.", "A powder's d is Kurtz and Perry's root mean square over orientations, which ignores phase matching. The largest d is a size, without its sign.", "If spin–orbit coupling, which this response leaves out, makes the real gap narrower than r²SCAN's is without it, the electrons' response is probably larger, and if it closes or inverts the gap these values don't hold.", "The tests that give the known error had no compound of Bi.", "The remaining notes are on the crystal's structure and ground state.", "Without spin–orbit coupling, the gap in r²SCAN+rVV10 of a compound of Pb, Bi or Po can be far wider than the real one, as it is in PbTe and Bi₂Te₃.", "With spin–orbit coupling a gap in r²SCAN+rVV10 is usually too narrow, so it needn't be nearer the real one than the gap without."], "values": {"powder_d_pm_per_V": 26.2, "largest_d_with_pump_and_harmonic_polarised_alike_pm_per_V": 44.3, "light_polarised_for_that_d": "at θ = 57° from z and φ = 90° from x", "d_pm_per_V": {"d32": -41.1, "d33": 18.4, "d31": 9.47}, "refractive_indices_for_light_polarised": {"along a": 2.951, "along b": 2.921, "along c": 2.941}, "miller_ratio_pm_per_V": 0.059}, "structure": {"cell": {"a": 5.279, "b": 19.91, "c": 8.606}, "sites": [["Ba", "4a", 0, 0.0363, 0], ["Ba", "4a", 0, 0.2001, 0.3322], ["Sr", "4a", 0, 0.4014, 0.1591], ["Bi", "4a", 0, 0.1819, 0.7616], ["Bi", "4a", 0, 0.4365, 0.7822]], "relaxed_in": "r²SCAN+rVV10", "starting_structure": "a calculated one from the Alexandria database"}, "ground_state": {"method": "r²SCAN+rVV10", "program": "dft", "energy_above_hull_meV_per_atom": 34, "magnetic_order": "none"}, "notes_on_the_results": {"notes": ["Miller's ratio is the powder's d over the cube of the mean linear susceptibility. The run bounds its own numerical error at 0.06 pm/V in an entry of d."]}, "run_times": {"this_property": ["r²SCAN DFPT Raman tensors and χ⁽²⁾ with their ground state (10 atoms, 75 k-points, 700-point k-mesh for the density and further k-points of its own for the field's response): 18 min on 16 vCPUs (Intel Xeon)."]}}